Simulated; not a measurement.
{"title": "A matched pair for the selective deposition of HfO₂: Hf(MeCp)₂Me₂, with SiMe₃(NMe₂) as the inhibitor, on W(110) and on Si₃N₄", "precursor": "Hf(MeCp)₂Me₂ [dimethylbis(methylcyclopentadienyl)hafnium]", "inhibitor": "SiMe₃(NMe₂) [(dimethylamino)trimethylsilane]", "co-reactant": "H₂O [water]", "series": ["Selective deposition: each precursor, after SiMe₃(NMe₂) [(dimethylamino)trimethylsilane], on two surfaces. The first is bare W(110), and the second is amorphous Si₃N₄ with 4.3 NH₂ and 4.3 NH per nm²", "Selective deposition: Hf(MeCp)₂Me₂ [dimethylbis(methylcyclopentadienyl)hafnium], after each inhibitor, on two surfaces. The first is bare W(110), and the second is amorphous Si₃N₄ with 4.3 NH₂ and 4.3 NH per nm²"], "method": "Plane-wave PAW DFT, on periodic slabs. Learned potentials quenched any glass and proposed the poses and paths, and r²SCAN+rVV10 refined the lowest, so it gives the structures, bond lengths and charges. The other functionals' energies are single points on those structures, with hybrids only where the slab has a gap. A lower pose or path may exist, and only a few sorts of first reaction were searched. On a layer those were up to three sorts at what is left of the surface, and one attack on the inhibitor.", "known_errors": "Such calculations failed our test of whether they predict a measured selectivity. A kinetic rule, which we fixed beforehand, turned their energies into a call of growth on one surface, on the other, or with no selectivity. It was right for 22 of 50 published cases (44%), where always saying “no selectivity” is right for 25. Of the 25 selective cases it got 6 and had 3 backwards, and it called 9 of the other 25 selective. Where all the functionals agreed it was right for 19 of 38. On 24 further cases it got 11, as does that same guess. This tests the slabs, the energies and that rule together, and says nothing of any one energy's accuracy. The simpler comparisons of rates that are given here weren't tested themselves, and neither they nor the methods' agreement should be read as a forecast of whether or where a film grows. Each surface is one small, ideal patch, which is taken to stay as it is. A rate is that of the most reactive site that was found, however scarce, so a face with few such sites can seem as reactive as one with many. Steps, grain boundaries, dirt, later reactions, the precursor's decomposition in the gas and the growth of nuclei are left out, so a ratio of first steps' rates isn't a film's selectivity. This method's transition states missed our check against measurements: r²SCAN+rVV10 put 18 of 19, mostly of small molecules on silicon and metals, lower against the gas than experiments do, and was off by 0.38 eV on average (76% of their mean size, or 3.7 decades in a rate at 250 °C), and rev-vdW-DF2 by 0.30 eV (59%). A second check judged r²SCAN+rVV10's mean errors by pass marks that we fixed beforehand. Its measurements are mostly of small molecules, and its desorptions mostly of weakly bound ones, near 200 K. The 55 free-energy barriers to desorption from metals were 22% off, mostly too high, which passes, but is no better than guessing one value for all (rev-vdW-DF2 was 30% off, mostly too low, and misses). Without Au and Ag r²SCAN+rVV10's error is 32%, which would miss. The 31 on bare oxides and graphite were 18% off, which passes (rev-vdW-DF2 was 29% off, and misses). The 20 prefactors of desorption were 1.5 decades off, mostly too high, which only just passes, but is no better than guessing one value for all. The 16 free-energy barriers to a first reaction on metals were 26% off, mostly too low, which misses (rev-vdW-DF2 was 26% off, mostly too low, and misses). The 14 free-energy barriers to a layer's decomposition on metals were 51% off, mostly too high, which misses, and is no better than guessing one value for all (rev-vdW-DF2 was 50% off, and misses). The worst was four times too high, in a perfect layer that left its fragments no free site, and 3 more layers gave no value. The 10 chances that a precursor reacts at a collision were 4.2 decades off, too high in 8, which misses, and is no better than guessing one value for all (rev-vdW-DF2 was 4.0 decades off, too high in 8, and misses). About half of those references are our estimates from the dose that saturates a face, whereas the calculation is for its best site. The 12 chances that H₂ or CH₄ reacts at a collision with a metal were 1.6 decades off, too high in 12, which passes (rev-vdW-DF2 was 1.0 decades off, too high in 10, and passes). The 43 full layers' densities were 27% off, which misses. On metals the outcome was right for 42 of 43 molecules that react on heating, and 18 of 27 that leave whole, which misses. Another 5 of its slowest cases hadn't ended. No rate was checked for a precursor of Mo, Ru or Hf, on a native oxide, or for any precursor on a layer. The Si₃N₄ slab isn't in its lowest form. The values here count from the slab as it was prepared, unless they say otherwise.", "definitions": "Energies are electronic ones, in eV, with no zero-point term. A binding energy, a top and a reaction energy count from the surface and the molecule apart, and are negative where they lie lower. A reaction's top is its highest saddle, or what stands in for one, and its products may lie higher still. Its barrier is that top above the whole molecule's bound state, as it's given. No barrier was searched between that state and the gas or a path's start, so the desorption barrier is taken as the binding's size. A reaction's values are those of the site where its path was followed, and its product may lie lower at another. A table of the fastest reaction's rates takes each method's own fastest at each temperature. But on a layer each reaction's way in from the gas was followed too, and gives the top where it's the harder step. A layer's loss counts from the intact layer, with any co-reactant apart. It's that of one of the better-held molecules, so a weaker one may go sooner, and the last ones later. A method that has no value for it is given r²SCAN+rVV10's in the fates. Those and the uptakes are a freshly dosed layer's, before any co-reactant. A star marks what is bound to the surface, and ·H a molecule or ligand that has taken up a hydrogen.", "rates": {"about": "Rates are by transition-state theory, from each named method's energies on r²SCAN+rVV10's structures, with a value for each temperature. The spread is the range of the methods' logarithms. rev-vdW-DF2 and optB88-vdW are close kin, so their agreement shows little. Gases are ideal, with their translation, rigid rotation, symmetry number and spin. Calculated vibrations are r²SCAN+rVV10's harmonic ones, of the whole molecule and of the surface's light atoms that it engages. A small imaginary one counts as real, and any under 50 cm⁻¹ is raised to that. Estimated vibrations come from a rule of ours, which turns a gas's rigid motions into soft vibrations and is fitted to calculated ones, so their prefactors are only typical ones. On 919 calculated states, most of them outside that fit, it misses the free energy's thermal part by 12% on average (about 13-fold in a rate at 280 °C), and by far more with bulky ligands, so it's shifted to match a like calculated state where there is one. For a bulky precursor that is bonded or reacting on an insulator's layer, that shift instead comes from fits of ours to how tightly its structure is held, made on about 4,000 calculated states. With each face left out in turn, they miss those states' thermal part by 5% on average (about threefold in a rate at 250 °C). They're less sure in the most crowded states, and at a top that is no saddle. On a conductor's layer the same fits are used, and are less sure, since they were made on insulators. They're corrected there by half of their mean miss on the clean face, for that precursor or else for others. Every site is taken to cover 0.2 nm², to match the calculated one, to ignore its neighbours and to trap each molecule that strikes it while it's empty. Desorption follows from that by detailed balance. “At once” marks a constant over kT/h, about 10¹³ s⁻¹, where this theory fails and no spread is given. A reaction's rate is how fast an unreacted site is converted for good, if that were its only reaction. A product can fall back until its by-product leaves, or until a further step uses it up, which is assumed to take a second. Only the time that a site spends unreacted is counted, so a rate can exceed that step's. A layer's group that leaves as a molecule counts as lost only once it's in the gas. An H atom that splits off an arriving molecule on a metal is assumed not to return. The rate includes the wait for a molecule, so it can't exceed the collisions, and methods that all reach that limit may still differ on the barrier. Tunnelling, other conformers and a weakly bound molecule's free gliding are left out, so the spread isn't the whole error. These are single steps on an ideal face, and not rates of growth.", "celsius": [150, 250, 350], "pressures_Pa": {"precursor": 10, "inhibitor": 100, "co-reactant": 100}}, "surfaces": {"W(110)": {"is": "bare W(110)", "work_function_eV": {"r²SCAN+rVV10": 4.99}}, "Si₃N₄": {"is": "amorphous Si₃N₄ with 4.3 NH₂ and 4.3 NH per nm²", "note": "This is one patch of 1.2 nm² of one glass, whose sites differ from each other and from other patches'. Its top has tetrahedra that share an edge, which may be unusually reactive.", "slab's_band_edges_from_the_vacuum_eV": {"r²SCAN+rVV10": {"highest_filled": -4.53, "lowest_empty": -0.76}, "HSE06-D3(BJ)": {"highest_filled": -5.15, "lowest_empty": -0.75}}}}, "precursor_on_the_clean_surfaces": {"Si₃N₄": {"cell": "2.33 nm², 210 atoms before the gas, 1×1 k-points and 510 eV", "whole_molecule": {"held_by": "no bond or hydrogen bond, going by distances", "shortest_distances_Å": {"its C to the face's H": 2.36}, "bader_charge_of_the_bound_molecule_e": 0.0, "binding_energy_eV": {"r²SCAN+rVV10": -0.89, "rev-vdW-DF2": -0.75, "optB88-vdW": -1.0, "HSE06-D3(BJ)": -1.01, "ωB97M-V": -0.97, "spread": "0.26 eV (29%)"}, "vibrations": "calculated", "desorption": {"log10_prefactor_per_second_at_250_C": 17.9, "log10_rate_constant_per_second": {"r²SCAN+rVV10": [8.5, 10.3, 11.5], "rev-vdW-DF2": [10.2, 11.7, 12.7], "optB88-vdW": [7.2, 9.3, 10.6], "HSE06-D3(BJ)": [7.2, 9.2, 10.6], "ωB97M-V": [7.6, 9.6, 10.9], "spread": [3.0, 2.5, 2.1]}}}, "fastest_reaction_by_r²SCAN+rVV10_at_250_C": {"equation": "N–H* + Hf(MeCp)₂Me₂ → N–Hf(MeCp)₂Me* + CH₄", "sort": "exchange of its Me with the face's N–H", "lengths_at_its_top_Å": {"N–H, parting": 1.32, "Hf–C, parting": 2.58, "H–C, forming": 1.35, "Hf–N, forming": 2.34}, "reaction_energy_with_the_by_product_in_the_gas_eV": {"r²SCAN+rVV10": -2.01, "rev-vdW-DF2": -1.93, "optB88-vdW": -2.21, "HSE06-D3(BJ)": -2.21, "ωB97M-V": -2.13, "spread": "0.28 eV (14%)"}, "desorption_barrier_of_the_by_product_eV": {"r²SCAN+rVV10": 0.21, "rev-vdW-DF2": 0.18, "optB88-vdW": 0.24, "HSE06-D3(BJ)": 0.22, "ωB97M-V": 0.22, "spread": "0.06 eV (29%)"}, "vibrations": "calculated", "log10_prefactor_per_second_at_250_C": 10.8}, "log10_rate_of_the_fastest_reaction_per_site_per_second": {"r²SCAN+rVV10": [-5.0, -4.6, -4.4], "rev-vdW-DF2": [-6.4, -5.8, -5.3], "optB88-vdW": [-3.7, -3.6, -3.5], "HSE06-D3(BJ)": [-3.3, -3.3, -3.3], "ωB97M-V": [-5.9, -5.4, -5.1], "spread": [3.1, 2.5, 2.0]}, "other_reactions": [{"equation": "N–H* + Hf(MeCp)₂Me₂ → N–Hf(MeCp)Me₂* + MeCpH", "r²SCAN+rVV10": {"reaction_energy_with_the_by_product_in_the_gas_eV": 0.38}}]}}, "inhibitor_on_the_clean_surfaces": {"W(110)": {"cell": "1.13 nm², 64 atoms before the gas, 3×3 k-points and 510 eV", "whole_molecule": {"held_by": "1 bond between its N and the face's W", "shortest_distances_Å": {"its N to the face's W": 2.41}, "its_most_stretched_bond": "Si–N, by 6%", "bader_charge_of_the_bound_molecule_e": -0.08, "binding_energy_eV": {"r²SCAN+rVV10": -1.38, "rev-vdW-DF2": -1.11, "optB88-vdW": -1.14, "spread": "0.27 eV (20%)"}, "vibrations": "calculated", "desorption": {"log10_prefactor_per_second_at_250_C": 19.1, "log10_rate_constant_per_second": {"r²SCAN+rVV10": [3.1, 6.2, 8.3], "rev-vdW-DF2": [6.4, 8.8, 10.5], "optB88-vdW": [6.1, 8.6, 10.2], "spread": [3.3, 2.6, 2.2]}}}, "fastest_reaction_by_r²SCAN+rVV10_at_250_C": {"equation": "SiMe₃(NMe₂) → C₅H₁₄NSi* + H*, by C–H scission", "doubts": ["Some of these results are doubtful; see the notes after them."], "sort": "scission of one of its C–H bonds", "lengths_at_its_top_Å": {"C–H, parting": 1.39}, "bader_charge_of_the_gas's_atoms_at_its_end_e": -1.13, "barrier_eV": {"r²SCAN+rVV10": 0.32, "rev-vdW-DF2": 0.34, "optB88-vdW": 0.43, "spread": "0.11 eV (34%)"}, "vibrations": "calculated", "log10_prefactor_per_second_at_250_C": 12.1, "notes_on_the_results": {"doubts": ["Its reaction energy is that of a lower form of the product, to which no way was calculated."]}}, "log10_rate_of_the_fastest_reaction_per_site_per_second": {"r²SCAN+rVV10": [5.4, 5.3, 5.3], "rev-vdW-DF2": [5.4, 5.3, 4.8], "optB88-vdW": [5.4, 5.2, 4.4], "spread": [0.0, 0.1, 0.9]}, "other_reactions": [{"equation": "SiMe₃(NMe₂) → SiMe₃* + NMe₂*", "doubts": ["Some of these results are doubtful; see the notes after them."], "notes_on_the_results": {"doubts": ["No path was found.", "On its path the molecule comes near its periodic image, so the values include that contact."]}}]}, "Si₃N₄": {"cell": "1.16 nm², 105 atoms before the gas, 1×1 k-points and 510 eV", "whole_molecule": {"held_by": "1 hydrogen bond between its N and the face's H", "shortest_distances_Å": {"its N to the face's H": 2.12}, "bader_charge_of_the_bound_molecule_e": 0.01, "binding_energy_eV": {"r²SCAN+rVV10": -0.71, "rev-vdW-DF2": -0.63, "optB88-vdW": -0.85, "HSE06-D3(BJ)": -0.76, "ωB97M-V": -0.79, "spread": "0.22 eV (31%)"}, "vibrations": "calculated", "desorption": {"log10_prefactor_per_second_at_250_C": 17.7, "log10_rate_constant_per_second": {"r²SCAN+rVV10": [10.6, 12.0, 12.9], "rev-vdW-DF2": [11.5, 12.8, "at once"], "optB88-vdW": [9.0, 10.7, 11.8], "HSE06-D3(BJ)": [10.0, 11.5, 12.5], "ωB97M-V": [9.7, 11.3, 12.3], "spread": [2.5, 2.1, null]}}}, "fastest_reaction_by_r²SCAN+rVV10_at_250_C": {"equation": "N–H* + SiMe₃(NMe₂) → N–SiMe₃* + HNMe₂", "sort": "exchange of its NMe₂ with the face's N–H", "lengths_at_its_top_Å": {"N–H, parting": 1.58, "H–N, forming": 1.1, "Si–N, forming": 2.41}, "barrier_eV": {"r²SCAN+rVV10": 1.38, "rev-vdW-DF2": 1.32, "optB88-vdW": 1.37, "HSE06-D3(BJ)": 1.37, "ωB97M-V": 1.45, "spread": "0.13 eV (9%)"}, "top_eV": {"r²SCAN+rVV10": 0.67, "rev-vdW-DF2": 0.69, "optB88-vdW": 0.52, "HSE06-D3(BJ)": 0.61, "ωB97M-V": 0.66, "spread": "0.17 eV (25%)"}, "reaction_energy_with_the_by_product_in_the_gas_eV": {"r²SCAN+rVV10": -0.42, "rev-vdW-DF2": -0.34, "optB88-vdW": -0.43, "HSE06-D3(BJ)": -0.54, "ωB97M-V": -0.44, "spread": "0.20 eV (48%)"}, "desorption_barrier_of_the_by_product_eV": {"r²SCAN+rVV10": 0.5, "rev-vdW-DF2": 0.45, "optB88-vdW": 0.59, "HSE06-D3(BJ)": 0.53, "ωB97M-V": 0.55, "spread": "0.14 eV (28%)"}, "vibrations": "calculated", "log10_prefactor_per_second_at_250_C": 11.4}, "log10_rate_of_the_fastest_reaction_per_site_per_second": {"r²SCAN+rVV10": [-9.9, -8.2, -7.1], "rev-vdW-DF2": [-10.1, -8.4, -7.2], "optB88-vdW": [-8.0, -6.8, -5.9], "HSE06-D3(BJ)": [-9.2, -7.7, -6.6], "ωB97M-V": [-9.8, -8.1, -7.0], "spread": [2.1, 1.6, 1.3]}}}, "inhibitor_layers": {"W(110)": {"form": "a layer of SiC₅H₁₄N from SiMe₃(NMe₂), held by C–W and N–W bonds (SiMe₃(NMe₂) → SiC₅H₁₄N* + ½ H₂)", "molecules_in_the_cell": 3, "molecules_per_nm2": 2.0, "height_Å": 5.4, "bonds_to_the_face": {"Si–W": {"for_each_molecule": 0.3, "mean_Å": 3.18}, "C–W": {"for_each_molecule": 2.3, "mean_Å": 2.36}, "N–W": {"for_each_molecule": 1.0, "mean_Å": 2.4}}, "share_of_the_face_hidden_from_above": 0.84, "widest_opening_from_above_Å": 1.4, "widest_opening_with_one_missing_Å": 7.0, "energy_of_adding_the_first_eV": {"r²SCAN+rVV10": -1.63, "rev-vdW-DF2": -1.39, "optB88-vdW": -1.34, "spread": "0.29 eV (18%)"}, "loss_by_heat": {"equation": "C₅H₁₄NSi* → CH₂* + C₄H₁₂NSi*", "doubts": ["Only the scission of one of each molecule's Si–C bonds was searched. Its other bonds may part far sooner.", "Some of these results are doubtful; see the notes after them."], "vibrations": "calculated and estimated", "log10_rate_of_crossing_its_top_per_molecule_per_second": {"r²SCAN+rVV10": [10.7, 11.0, 11.3], "rev-vdW-DF2": [10.5, 10.9, 11.1], "optB88-vdW": [9.7, 10.2, 10.6], "spread": [1.0, 0.8, 0.7]}, "notes_on_the_results": {"doubts": ["By r²SCAN+rVV10 at 250 °C its product mostly falls back, so its rate of crossing is an upper limit on its decomposing by this path.", "In C₅H₁₄NSi* → CH₂* + C₄H₁₂NSi* nothing was followed to the gas. Its products lie where the path ended, which may be far above their lowest places. So the molecule may decompose nearly as fast as it crosses that top."]}}, "loss_by_H₂O": {"equation": "C₅H₁₄NSi* + H₂O → SiMe₃(NMe₂) + OH*", "doubts": ["Some of these results are doubtful; see the notes after them."], "reaction_energy_with_the_by_product_in_the_gas_eV": {"r²SCAN+rVV10": 0.43, "rev-vdW-DF2": 0.32, "optB88-vdW": 0.3, "spread": "0.13 eV (30%)"}, "the_same_with_the_product_settled_to_a_lower_form_which_the_rates_do_not_use_eV": {"r²SCAN+rVV10": 0.1, "rev-vdW-DF2": 0.02, "optB88-vdW": 0.02, "spread": "0.08 eV (80%)"}, "vibrations": "calculated", "log10_rate_per_molecule_per_second": {"r²SCAN+rVV10": [-1.4, -0.8, -0.4], "rev-vdW-DF2": [-1.6, -1.0, -0.5], "optB88-vdW": [-0.6, -0.1, 0.2], "spread": [1.0, 0.9, 0.7]}, "notes_on_the_results": {"doubts": ["The layer is crowded, in that its weakest molecule gains 0.3 eV less than a lone one in r²SCAN+rVV10. Any one molecule's loss can relieve that, so a fast loss may only thin the layer."]}}}, "Si₃N₄": {"no_layer": "No layer was built, since by r²SCAN+rVV10 the whole molecule leaves within a second even at 100 °C, and no reaction that was found would leave a lasting product within an hour at 1 kPa and up to 400 °C."}}, "precursor_on_a_layer_with_one_molecule_missing": {"W(110)": {"note": "These take the layer as given, though r²SCAN+rVV10 doesn't show it to stay at 150 or 250 or 350 °C.", "cell": "1.48 nm², with 126 atoms in the slab and its layer, 2×2 k-points and a cutoff of 510 eV", "not_searched": ["No further reaction was searched, since in the learned potential the precursor reacts freely with the face itself."], "whole_molecule": {"held_by": "bonding of its Hf to the face's W, bonding of its C to the face's W and bonding of its H to the face's W", "shortest_distances_Å": {"its Hf to the face's W": 2.87, "its C to the face's W": 2.2}, "height_of_its_Hf_above_the_undisturbed_layer's_highest_heavy_atom_Å": -2.3, "bader_charge_of_the_bound_molecule_e": -1.34, "binding_energy_eV": {"r²SCAN+rVV10": -1.92, "rev-vdW-DF2": -1.5, "optB88-vdW": -1.36, "spread": "0.56 eV (29%)"}, "vibrations": "estimated", "desorption": {"log10_prefactor_per_second_at_250_C": 20.2, "log10_rate_constant_per_second": {"r²SCAN+rVV10": [-3.2, 1.3, 4.3], "rev-vdW-DF2": [1.7, 5.3, 7.7], "optB88-vdW": [3.4, 6.7, 8.8], "spread": [6.6, 5.4, 4.5]}}}, "fastest_reaction_by_r²SCAN+rVV10_at_250_C": {"equation": "Hf(MeCp)₂Me₂ → C₁₄H₁₉Hf* + H*, by C–H scission, where the product has changes beyond this equation (1 CH₃ parted from the Hf)", "doubts": ["Some of these results are doubtful; see the notes after them."], "sort": "scission of one of its C–H bonds", "lengths_at_its_top_Å": {"C–H, parting": 1.42}, "barrier_eV": "Its top lies below the bound state that is given.", "vibrations": "estimated", "notes_on_the_results": {"doubts": ["Other bonds changed too, or an inhibitor was pushed up, and the energies include that."]}}, "log10_rate_of_the_fastest_reaction_per_site_per_second": {"r²SCAN+rVV10": [4.1, 4.1, 4.0], "rev-vdW-DF2": [4.1, 4.1, 4.0], "optB88-vdW": [4.1, 4.1, 4.0], "spread": [0.0, 0.0, 0.0]}}}, "comparison": {"about": "These are calculated steps on ideal slabs, and no forecast of whether or where a film grows, even where the methods agree. A rule that we built on such steps called 22 of 50 published cases of selective deposition rightly (44%), where always saying “no selectivity” gets 25. What follows comes from the same states as the rates above. The precursor's uptake is how often an empty site gains it for at least a second. Where the bound molecule stays that long, every collision is assumed to count, less any that a calculated saddle before that state turns back. Otherwise it's the collisions times the chance of its likeliest reaction that leaves its central atom there. It has a range where a product can fall back or carry that atom off, or where the whole molecule, if it ignored its neighbours, would fill most sites but leaves within a second, as the further step that uses that state up takes a second or no time. Where r²SCAN+rVV10 has a by-product leave within that second, its calculated exit is the further step, and gives no range. By our own criterion the inhibitor stays where a lone molecule takes the layer's form within 100 s at 100 Pa, and then can't return to the gas within a second. A form that loses an H to a metal, or an acidic one to a bare metallic nitride's N or a metal's adsorbed O (whose hop to the metal is assumed), stays instead unless it's over 0.2 eV uphill in free energy, with that H adsorbed or gone as H₂ at 0.1 Pa, and always where we lack the H's energy. The layer is then taken to be complete, unless heat removes one of its molecules, or takes one over the top of a scission on a metal (other than a β hydrogen's), within a second, which may only thin it, and the precursor then has no rate. Nor has it where a form that wouldn't last crosses such a top, or loses one of two fragments other than H, sooner than it returns to the gas. Otherwise, where no form stays the surface is taken to be clean, though a few molecules may still break there, and where only another form does, whose layer wasn't calculated, the precursor has no rate. A layer is full by our own cut-off on what a further molecule gains, and a missing molecule's site is as it was before the inhibitor came. Further bonds, cross-links and reactions of a molecule's leftover ligands are left out, and only a few sorts of loss were searched. A form that has given off a by-product is assumed not to return, though on a hydroxylated oxide it might, by taking a neighbouring OH's proton.", "the_inhibitor's_fate": {"W(110)": {"note": "These leave out a possible way of decomposing, which wasn't searched.", "r²SCAN+rVV10": ["thins or decomposes", "thins or decomposes", "thins or decomposes"], "rev-vdW-DF2": ["thins or decomposes", "thins or decomposes", "thins or decomposes"], "optB88-vdW": ["thins or decomposes", "thins or decomposes", "thins or decomposes"]}, "Si₃N₄": {"r²SCAN+rVV10": ["reacts too slowly to stay", "reacts too slowly to stay", "reacts too slowly to stay"], "rev-vdW-DF2": ["reacts too slowly to stay", "reacts too slowly to stay", "reacts too slowly to stay"], "optB88-vdW": ["reacts too slowly to stay", "reacts too slowly to stay", "reacts too slowly to stay"], "HSE06-D3(BJ)": ["reacts too slowly to stay", "reacts too slowly to stay", "reacts too slowly to stay"], "ωB97M-V": ["reacts too slowly to stay", "reacts too slowly to stay", "reacts too slowly to stay"]}}, "log10_of_the_precursor's_uptake_on_W(110)_over_that_on_Si₃N₄": {"without the inhibitor": {"r²SCAN+rVV10": [9.1, 8.7, 8.4], "rev-vdW-DF2": [10.5, 9.8, 9.4], "optB88-vdW": [7.8, 7.7, 7.6], "spread": [2.7, 2.1, 1.8]}}, "at_250_C": {"the inhibitor": "By r²SCAN+rVV10, on W(110) the inhibitor thins or decomposes, and on Si₃N₄ it reacts too slowly to stay. On W(110) heat breaks up a better-held molecule of the layer in very roughly 10^-11 s (C₅H₁₄NSi* → CH₂* + C₄H₁₂NSi*, -0.3 eV), though its fragments may rejoin. What that leaves can differ from the calculated gap. On W(110) H₂O removes a better-held molecule of the layer in about 10^1 s (C₅H₁₄NSi* + H₂O → SiMe₃(NMe₂) + OH*, +0.4 eV), which may only thin it, as it's crowded. What that leaves can differ from the calculated gap.", "without the inhibitor": "By r²SCAN+rVV10, on W(110) the precursor binds by 2.8 eV and stays, and is assumed to be taken up at every collision, which is an upper limit, as any barrier on its way in is left out. On W(110) its bound state already has a bond far longer than in the gas, and so is partly reacted. On Si₃N₄ the precursor is taken up by reacting (N–H* + Hf(MeCp)₂Me₂ → N–Hf(MeCp)₂Me* + CH₄), at about 10^-5 s⁻¹. Its calculated uptake is at least tenfold faster on W(110) by all 3 methods."}}, "run_times": {"about": "Measured hours of all the calculations that this pair draws on, most of which other records share. A card is a GPU.", "programs": ["dft", "dft", "PET-MAD-S 1.6.0", "dft-python", "simple-dftd3 1.7"], "r²SCAN+rVV10": {"core_hours": 2060.89, "card_hours": 1.35}, "rev-vdW-DF2": {"core_hours": 127.62}, "optB88-vdW": {"core_hours": 126.47}, "HSE06-D3(BJ)": {"core_hours": 48.55, "card_hours": 0.02}, "ωB97M-V": {"core_hours": 193.74, "card_hours": 0.07}, "searches, and other runs": {"core_hours": 492.35, "card_hours": 0.2}}}